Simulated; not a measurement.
{"formula": "CoPt3", "space_group": "Pm-3m", "property": "the elastic constants, and the bulk, shear and Young's moduli", "method": {"name": "small strains, starting from the crystal as relaxed in optB86b-vdW", "program": "VASP 6.6.1", "run_in": "optB86b-vdW", "as_run": ["VASP strained the relaxed crystal, in optB86b-vdW."], "in_general": "The cell is strained slightly along each independent direction, its atoms are relaxed, and the elastic constants are read from the stresses, in the ground state's own method and magnetic order. The moduli are Hill's means for a dense polycrystal at 0 K. They say how a perfect crystal gives at first, and nothing of when it yields or breaks. Our DFT code, VASP or ABINIT gives the forces and stresses, and our own scripts fit the constants to them. Outside our DFT code they also relax the atoms, and they correct VASP's stress for its cutoff."}, "notes": ["VASP strained the relaxed crystal, in optB86b-vdW."], "values": {"bulk_modulus_in_GPa": 227, "shear_modulus_in_GPa": 98, "Young's_modulus_in_GPa": 256}, "structure": {"cell": {"a": 3.859}, "sites": [["Co", "1a", 0, 0, 0], ["Pt", "3c", 0, 0.5, 0.5]], "relaxed_in": "optB86b-vdW", "starting_structure": "a measured one from the Crystallography Open Database"}, "notes_on_the_results": {"notes": ["Elastic constants in GPa (atoms relaxed under strains of about 2%): C₁₁ = 320, C₁₂ = 180, C₄₄ = 122.", "A polycrystal, by Hill's mean: bulk modulus 227 GPa, shear modulus 97.6 GPa, Young's modulus 256 GPa, Poisson's ratio 0.31."]}, "run_times": {"this_calculation": ["The learned potential PET-OMat, finite-difference Hessian to precondition DFT's relaxation, 3 runs (4 atoms): 1 s each on 4 vCPUs (AMD EPYC), summing to 3 s.", "VASP, optB86b-vdW relaxation in a fixed cell for the elastic constants, 3 runs (4 atoms, 19×19×19 k-mesh, spin-polarised, 1 step): 12 to 81 min each on 16 vCPUs, summing to 2.8 h.", "Together these used 45 vCPU-hours."]}}